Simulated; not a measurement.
{"formula": "NiV3O8", "space_group": "P1", "property": "refractive index and optical absorption", "method": {"name": "r²SCAN+U by independent particles, moved to HSE06's gap, without excitons, local fields, phonons or spin–orbit coupling", "program": "dft", "known_error": "We have no test on magnets, and in our tests on 54 other crystals with direct gaps over 1.2 eV, it missed the refractive index measured below the gap by 3% on average."}, "notes": ["HSE06 can hold up moments and open a false gap in a compound that is really a metal, as many with one d electron or a mixed valence are.", "The onsets share the error of HSE06's gap. In our tests on 44 magnetic insulators of 3d metals, HSE06 missed the measured gap, mostly an edge of absorption, by 0.7 eV on average, and was usually too wide.", "Coordinates of k are in the reciprocal axes of the conventional cell.", "The remaining notes are on the crystal's structure and ground state.", "In our tests on oxides, the gap in r²SCAN with a U missed measured ones by 0.5 eV on average, and was about as often too wide as too narrow.", "r²SCAN+U can choose the wrong magnetic order, or give one to a crystal that really has none."], "caution": "Some of these results are doubtful; see the notes after them.", "values": {"refractive_index_at_long_wavelengths": 2.45, "electronic_permittivity": 6.0, "refractive_index_at_589_nm": 2.7, "refractive_index_at_589_nm_by_polarisation": {"at 25° from a": 2.47, "at 23° from c": 2.62, "at 22° from b": 2.97}, "birefringence_at_long_wavelengths": 0.33, "birefringence_at_589_nm": 0.492, "abbe_number": null, "onset_of_direct_absorption_at_1_per_μm_eV": 2.34, "onset_above_band_gap_eV": 0.29, "onset_of_direct_absorption_at_10_per_μm_eV": 2.56, "direct_absorption_at_589_nm_per_μm": 0, "efficiency_of_an_ideal_solar_cell_0.5_μm_thick_by_direct_absorption_percent": 13.2}, "structure": {"cell": {"a": 3.796, "b": 6.261, "c": 6.298, "alpha": 74.3, "beta": 89.87, "gamma": 72.44}, "sites": [["Ni", "1a", 0, 0, 0], ["V", "1a", 0.5795, 0.828, 0.396], ["V", "1a", 0.7534, 0.6079, 0.9815], ["V", "1a", 0.8797, 0.2129, 0.4138], ["O", "1a", 0.0441, 0.9005, 0.3517], ["O", "1a", 0.1702, 0.6491, 0.9855], ["O", "1a", 0.4182, 0.1525, 0.3794], ["O", "1a", 0.5441, 0.9052, 0.0588], ["O", "1a", 0.6432, 0.7034, 0.6805], ["O", "1a", 0.7376, 0.5183, 0.3314], ["O", "1a", 0.8484, 0.3159, 0.0434], ["O", "1a", 0.9219, 0.142, 0.6801]], "relaxed_in": "r²SCAN+U (U = 2.4 eV on Ni and 1 eV on V)", "starting_structure": "a calculated one from the Alexandria database"}, "ground_state": {"method": "r²SCAN+U", "program": "dft", "energy_above_hull_meV_per_atom": 51, "magnetic_order": "ferromagnetic", "kind_of_order_is_decided_in_this_method": false}, "notes_on_the_results": {"notes": ["Every transition is moved up by 1.24 eV, which makes the least direct gap 2.33 eV, as in HSE06. The band gap in HSE06 is 2.05 eV, and without phonons nothing is absorbed between the two.", "The transition across r²SCAN+U's least direct gap, at the zone-boundary point k = (0.5, 0, −0.5), is weak: its Kane energy 2|p|²/m is 0.06 eV, as a mean over polarisations. No transition at that point up to 3.0 eV higher has a mean Kane energy of 1 eV.", "Some polarisation reaches 1 per μm at 2.33 eV, and at 2.50 eV all of them do, a spread of 0.17 eV. The first polarisation lies at 17° from b and the last at 45° from a, 87° apart.", "Up to 9 eV, the mean ε₂, smoothed, has peaks of 2.7 at 2.7 eV and 8.1 at 4.9 eV.", "The mean index rises by 0.4025 from 656 to 486 nm, for an Abbe number of 4.2, which doesn't count, since the crystal absorbs at or near those wavelengths.", "Sunlight (AM1.5G) offers 13.5 mA/cm² above the band gap of 2.05 eV, of which a film 500 nm thick on a mirror, with no reflection at its front, absorbs 8.2 by direct transitions. With only the radiative loss of a perfect absorber with that gap, a film's efficiency would be 13.2%. That is as uncertain as the absorption near the edge.", "The shift exceeds the gap that it corrects, so the strength of the absorption near the edge is uncertain. Where that absorption is strong, the index is uncertain too, even at long wavelengths. In a magnet one shift for all transitions is crude, and those within an ion's own shell, which colour many such crystals, are missing.", "The remaining notes are on the crystal's structure and ground state.", "The crystal's relaxation began in space group Cm with 12 atoms in the primitive cell, and didn't keep that symmetry.", "The magnetic order is undecided, since the lowest states are too close to rank with confidence."]}, "run_times": {"this_property": ["HSE06 single point with band energies (12 atoms, 72 k-points, bands at 5 k-points, spin-polarised): 62 s on 16 vCPUs (AMD EPYC).", "r²SCAN+U single point with independent-particle optics, 2 runs (12 atoms, 300 k-points, spin-polarised): 74 s (1 k-point for the optics, 36 empty bands) and 5.3 min (53 empty bands) on 16 vCPUs (AMD EPYC).", "Together these used 2.0 vCPU-hours."]}}